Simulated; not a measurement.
{"material": "amorphous Si₈₀La₁₀Mg₁₀ oxide", "family": "silicate, aluminate and oxynitride glasses", "design": {"Al": 0, "Mg": 10, "Sr": 0, "La": 10, "Y": 0, "Sc": 0, "Ta": 0, "Ti": 0, "nitrogen": 0}, "nominal_atomic_percent": {"Si": 28.07, "La": 3.51, "Mg": 3.51, "O": 64.91}, "method": "A learned potential (a NEP fitted to r²SCAN) cooled 16 melts of about 399 atoms from 4040 K at 7 K/ps in LAMMPS. Anions were kept from pairing in the melts, and any percentage of N in the name is of the anions. The densities and neighbours are the potential's, at 300 K, over the 16 that stayed amorphous. The mean coordination counts the anions around a cation, which lie within 3.2 Å of La, 2.7 Å of Mg and 2.1 Å of Si. The neighbours are counted in the same way. The rest are means over small cells, which the potential quenched faster. r²SCAN in the DFT code relaxed the atoms without spin, in a cell whose volume the potential had set, and HSE06 was run on the result. A gap lies between a cell's highest filled and lowest empty levels at Γ, so tail and defect states count. The formation energy is from the elements' crystals and O₂ and N₂ molecules, with no correction. The quench is many orders of magnitude faster than any real melt's, and the glass has no hydrogen or pores, so a deposited film may be denser or lighter. This composition may crystallise or unmix when it is really melted.", "check_against_measurements": {"summary": "This method's density was compared with 56 measurements on bulk silicate, aluminate and oxynitride glasses, of which 23 were new after the potential's last refit. It was 4% low on average and 11% low at worst, in the only glass with Ta, and a change between two glasses was off by 3.7% (root mean square). Only one glass had Ti, and every one with nitrogen also had Mg, Sr, Sc, Y or La. The number density is the same quantity over the known mean mass, so it has the same errors. No deposited film was compared, and nor was any gap, formation energy or coordination number.", "properties": {"density": {"bar": "met", "least_change_taken_as_resolved": "8%"}, "number density": {"bar": "met", "least_change_taken_as_resolved": "8%"}}}, "density_g_per_cm3": {"mean": 2.665, "standard_error": 0.008}, "atoms_per_nm3": {"mean": 66.895, "standard_error": 0.198}, "mean_coordination": {"mean": 4.287, "standard_error": 0.008}, "formation_energy_ev_per_atom": {"mean": -2.979, "standard_error": 0.012}, "r2scan_gap_ev": {"mean": 4.37, "standard_error": 0.167}, "hse06_gap_ev": {"mean": 5.697, "standard_error": 0.114}, "each_glass_density_g_per_cm3": [2.637, 2.65, 2.677, 2.701, 2.668, 2.698, 2.674, 2.684, 2.578, 2.678, 2.649, 2.706, 2.685, 2.664, 2.636, 2.66], "neighbours": {"La": {"O": {"number": 6.362, "distance_angstrom": 2.548}}, "Mg": {"O": {"number": 4.5, "distance_angstrom": 2.07}}, "Si": {"O": {"number": 4.002, "distance_angstrom": 1.627}}}, "small_cells": {"asked": 6, "relaxed": 6, "with_hse06": 6, "whose_relaxation_ended_early": 0, "with_crystalline_order": 0}, "run_times": ["a learned potential's quench at 7 K/ps in LAMMPS, 4 melts to a run, 4 runs (399 atoms): 3,033 to 3,108 s each on 4 vCPUs (AMD EPYC).", "a learned potential's quench of 6 small cells in LAMMPS (80 atoms): 210 s on 4 vCPUs (AMD EPYC).", "r²SCAN relaxation, 6 runs (80 to 82 atoms): 30 to 78 s each on 16 vCPUs (Intel Xeon).", "r²SCAN single point, 6 runs (80 to 82 atoms): 9 to 14 s each on 16 vCPUs (Intel Xeon).", "HSE06 single point, 6 runs (80 to 82 atoms): 14 to 39 s each on 16 vCPUs (AMD EPYC, Intel Xeon)."]}